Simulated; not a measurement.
{"formula": "LaRh6SiAs3", "space_group": "P-6m2", "property": "optical response and colour of a metal", "method": {"name": "r²SCAN", "program": "dft", "known_error": "In our tests on 21 metals, its reflectance near 633 nm missed the measured one by 4 percentage points in the median, but by 19 to 28 in copper, TiN and AuAl₂, and in an earlier test by 38 in VN."}, "notes": ["The spectrum is that of independent particles, without local fields or spin–orbit coupling. The free electrons' damping isn't calculated, but taken as 0.1 eV. The transitions between bands are smeared by 0.1 eV, and their lifetimes, which would smooth peaks and dips, are left out.", "A reflectance is a flat surface's at normal incidence, and the colour is that of its mirror reflection in daylight. They and ε are means over polarisations. The film is free-standing and has that mean ε, and the sunlight is AM1.5G. The sphere is far smaller than the wavelength, and a value for a range is a mean over photon energy.", "r²SCAN misplaces the f levels of La, so the transitions from or to them are unreliable.", "The lowest plasmon is taken as the first energy at which ε₁ rises through zero with an ε₂ under 2, or under 5 if that zero is sharp. The strongest peak of energy loss can lie far higher. Over 8 eV ε₁ often grazes zero, so the plasmon can be many eV wide, and another zero could have counted. Its energy hasn't been tested against measurement."], "structure": {"cell": {"a": 7.165, "c": 3.853}, "sites": [["La", "1a", 0, 0, 0], ["Rh", "3j", 0.5313, 0.4687, 0], ["Rh", "3k", 0.2036, 0.7964, 0.5], ["Si", "1c", "1/3", "2/3", 0], ["As", "3k", 0.8069, 0.1931, 0.5]], "relaxed_in": "r²SCAN", "starting_structure": "a calculated one from the Open Quantum Materials Database"}, "values": {"unscreened_plasma_energy_of_free_electrons_eV": 3.32, "polarisation_of_plasmon_and_onset": "none, as they are those of the mean ε", "lowest_plasmon_eV": 17.93, "interband_onset_eV": null, "reflectance_percent": {"450 nm": 53, "550 nm": 53, "633 nm": 52, "650 nm": 52}, "permittivity_at_633_nm": {"ε1": 8.1, "ε2": 23}, "interband_ε2": {"0.5 eV": 42, "0.75 eV": 28, "1 eV": 19, "1.25 eV": 18, "1.5 eV": 23, "2 eV": 22, "3 eV": 15, "5 eV": 8.8}, "colour_CIELAB": {"L*": 78, "a*": -2, "b*": 0, "C*": 2}, "sunlight_absorbed_by_an_opaque_piece_percent": 47, "daylight_through_a_10_nm_film_percent": 19, "width_of_hyperbolic_range_eV": 0.0, "absorption_of_a_small_sphere_in_water_um2_per_um3": {"400 to 700 nm": 12, "700 to 1350 nm": 4.8}, "mean_interband_ε2_from_800_to_2500_nm": 24}, "ground_state": {"method": "r²SCAN", "program": "dft", "energy_above_hull_meV_per_atom": 0, "magnetic_order": "none"}, "notes_on_the_results": {"notes": ["The mean ε₁ first rises through zero at 0.93 eV, but with an ε₂ of 22 that is too damped to count as a plasmon. The lowest zero that is sharp, or has little loss, is the plasmon at 17.93 eV.", "Up to 8 eV, the mean ε₂ of the transitions between bands has a local peak of 24 at 2.3 eV. It is already over 1 at 0.3 eV, the lowest energy that is looked at, so no onset is given. A clear window, in which it stays under 1 just above the plasmon, is looked for only where the plasmon lies under 5 eV.", "The absorption of a small sphere of it in water has no strong, clear peak between 0.5 and 5 eV, but rises to 52 μm² per μm³ by 5 eV. The sphere's plasmon needs ε₁ near −3.5 and a small ε₂.", "From 6.25 eV to 7.04 eV, ε₁ is negative for one polarisation and positive for another, and that is the widest of several such stretches. But to count as hyperbolic it has to be larger in size than ε₂ in both, and no such range is 0.05 eV wide. Within that stretch it comes nearest at 6.62 eV, where ε is 0.94 + 6.9i across c and −0.88 + 6.6i along c."]}, "run_times": {"this_property": ["r²SCAN single point with independent-particle optics (11 atoms, 396 k-points, 177 bands, k·p interpolation between the k-points): 1.7 min on 4 vCPUs (AMD EPYC)."]}}